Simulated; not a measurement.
{"formula": "Ag2MnAlTe4", "space_group": "I-4", "property": "band gap", "method": {"name": "HSE06, without phonons or spin–orbit coupling", "program": "dft", "known_error": "In our tests HSE06 and r²SCAN disagreed on which magnets are half-metals, as on Co₂MnSi and Co₂FeSi, and we have no test of one spin's gap against measurement."}, "notes": ["HSE06 exaggerates a metal's splitting of the spins, and can make a half-metal of one that really has no such gap, or no moments.", "The calculation keeps the crystal's symmetry, so it could miss a gap that needs orbitals or charges to order, or atoms to pair.", "The remaining notes are on the crystal's structure and ground state.", "r²SCAN+rVV10 can give a metal moments that are too large, or that the real one lacks, and can choose the wrong order."], "caution": "The crystal's structure or ground state is in some doubt; see the notes after the results.", "structure": {"cell": {"a": 6.258, "c": 12.381}, "sites": [["Ag", "2a", 0, 0, 0], ["Ag", "2c", 0, 0.5, 0.25], ["Mn", "2b", 0, 0, 0.5], ["Al", "2d", 0, 0.5, 0.75], ["Te", "8g", 0.2346, 0.2539, 0.6265]], "relaxed_in": "r²SCAN+rVV10", "starting_structure": "a calculated one from the Alexandria database"}, "values": {"band_gap_eV": 0.0, "gap_of_one_spin_eV": 2.59}, "ground_state": {"method": "r²SCAN+rVV10", "program": "dft", "energy_above_hull_meV_per_atom": 51, "band_gap_eV": 0.0, "band_gap_with_spin_orbit_eV": 0.0, "magnetic_order": "ferromagnetic"}, "notes_on_the_results": {"notes": ["It is a half-metal in HSE06: the minority spin has a gap of 2.59 eV, with the Fermi level about 0.4 eV above the gap's lower edge.", "In r²SCAN+rVV10 it is a half-metal too.", "The remaining notes are on the crystal's structure and ground state.", "The Mn ions lie on a symmetry axis and, by a rough count from the net moment, may have their d level partly filled. Uniform strains that split it led to no clearly lower state, but no run started from a Jahn–Teller distortion that alternates from ion to ion. So r²SCAN+rVV10 could have missed a gap that needs such a distortion, or an order of the orbitals or charges."]}, "run_times": {"this_property": ["HSE06 single point with band energies, 2 runs (8 atoms, 75 k-points, bands at 4 k-points, spin-polarised): 4.2 to 4.7 min each on 16 vCPUs (AMD EPYC).", "PBEsol+U single point, 2 runs (8 atoms, 16 k-points, spin-polarised): 8 to 9 s each on 4 vCPUs (AMD EPYC).", "PBEsol+U search for the lowest filling of the orbitals (8 atoms, 16 k-points, spin-polarised, light settings): 6 s on 4 vCPUs (AMD EPYC).", "Together these used 2.4 vCPU-hours."]}}